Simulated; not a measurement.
{"formula": "RhZnSn4", "space_group": "I4/mcm", "property": "electric field gradients and quadrupole couplings", "method": {"name": "r²SCAN", "program": "dft", "known_error": "In our tests on 74 crystals, 83 quadrupole couplings of various elements lay typically 10% from the measured ones, and within 25% four times in five, though small ones can be far off."}, "notes": ["The gradients are for atoms at rest. Vzz is the tensor's principal value of largest size. A coupling is the size of eQVzz/h, for the isotope's tabulated quadrupole moment Q (Stone, IAEA, INDC(NDS)-0833, 2021).", "Spin–orbit coupling is left out, which can move the gradients at and beside Sn. In our tests it moved some heavy elements' by next to nothing, and Bi's in Bi₂Se₃ by over half.", "The remaining notes are on the crystal's structure and ground state.", "r²SCAN puts grey tin, the reference for Sn, about 0.1 eV per atom too far below white tin, the metal (against the real difference in Mehl et al., arXiv:2010.07168). So a metal's formation energy can be about 0.1 eV too high for each Sn atom, as our fit to measured intermetallics also finds, with a wide scatter. That changes its energy above the hull only where elemental Sn is a competing phase."], "caution": "Some of these results are doubtful; see the notes after them.", "structure": {"cell": {"a": 6.771, "c": 11.283}, "sites": [["Rh", "4a", 0, 0, 0.25], ["Zn", "4c", 0, 0, 0], ["Sn", "16l", 0.1572, 0.6572, 0.1367]], "relaxed_in": "r²SCAN", "starting_structure": "a calculated one from the Alexandria database"}, "values": {"sites": {"Rh": {"Vzz_1e21_V_per_m2": -1.1, "asymmetry": 0.0}, "Zn": {"Vzz_1e21_V_per_m2": -4.85, "asymmetry": 0.0, "Vzz_axis": "along c (towards a neighbouring Rh)", "isotope": "67Zn", "quadrupole_coupling_size_MHz": 14.3, "highest_NQR_line_MHz": 4.29}, "Sn": {"Vzz_1e21_V_per_m2": 4.0, "asymmetry": 0.8}}}, "ground_state": {"method": "r²SCAN", "program": "dft", "energy_above_hull_meV_per_atom": 126, "magnetic_order": "none"}, "notes_on_the_results": {"notes": ["At Rh and Sn, a coarser mesh of k-points may change the gradient by up to a quarter, or by 0.04 × 10²¹ V/m² where it is small."]}, "run_times": {"this_property": ["r²SCAN single point with electric field gradients (12 atoms, 800 k-points): 8 s on 16 vCPUs (AMD EPYC).", "r²SCAN single point with electric field gradients (12 atoms, 432 k-points): 33 s on 4 vCPUs (Intel Xeon).", "Together these used 4.3 vCPU-minutes."]}}